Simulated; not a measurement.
{"formula": "KSmP2S6", "space_group": "P2_1", "property": "lattice thermal conductivity", "of": {"temperature_K": 600}, "method": {"name": "the phonons' Boltzmann equation with three-phonon, four-phonon and isotope scattering, and wave-like tunnelling between branches, on forces from r²SCAN", "program": "Our DFT code, phono3py 4.13 and FourPhonon 1.3, with our own scripts for the force constants", "known_error": "In our test of r²SCAN near 300 K on 7 crystals with such strongly damped phonons, it was typically a factor of 1.4 from the measured value, and mostly too low."}, "notes": ["The crystal is taken as perfectly ordered, and any mixing of its elements on one kind of site, as in a solid solution, would usually lower the conductivity, and greatly if their masses differ widely.", "The conductivity is a mean over directions, for the perfect lattice as it is at 0 K, whether or not that survives to this temperature.", "The force constants were fitted to the forces in 142 randomly displaced supercells, with Born charges found by perturbation theory in our DFT code with r²SCAN.", "The strongest bonds set the cubic forces' share, which says little of a loosely held atom.", "The carriers' medians are weighted by the heat that each mode carries, and that of the free path needn't be the product of the other two. These medians follow whichever modes still carry the heat, so more scattering can raise them.", "The carriers' speed along a direction is only its part that way, and the figures that name no direction are of the mean.", "Branches are counted from the lowest at each wavevector.", "The phonons' mesh has 315 wavevectors, and a listed mode's share of the heat is that of all its equivalent wavevectors together. The modes nearest Γ also stand for the longer waves that the mesh misses, so their shares, and those of the lowest frequencies, depend on the mesh.", "Tunnelling between branches is in the conductivity, and is left out of the shares of the heat and of the medians.", "The 4f levels of Sm, which scatter phonons and hold heat in a real crystal, are left out.", "An element's sites are numbered in the order in which the structure lists them.", "Wavevectors q are in the reciprocal axes of the conventional cell.", "Our tests of these vibrations against measurement had no crystal with a partly filled 4f shell in the core.", "The remaining notes are on the crystal's structure and ground state.", "Sm is calculated as trivalent, with its 4f electrons held in the core, so their moment and levels are left out. Its PAW file is pslibrary's, regenerated with an added f projector that was set by agreement with VASP.", "Sm's empty 4f level may really lie below the conduction band, and narrow the gap.", "The gap in r²SCAN is usually too narrow, unless a real 4f level lies inside it."], "caution": "Some of these results are doubtful; see the notes after them.", "values": {"conductivity_W_per_m_K": 0.63, "conductivity_by_axis_W_per_m_K": {"a": 0.75, "b": 0.75, "c": 0.38}, "isotopically_pure_conductivity_W_per_m_K": 0.63, "conductivity_in_100_nm_grains_W_per_m_K": 0.55, "conductivity_by_axis_within_one_100_nm_grain_W_per_m_K": {"a": 0.64, "b": 0.65, "c": 0.34}, "frequency_below_which_heat_is_carried_in_100_nm_grains_cm-1": {"50%": 32, "90%": 66}, "percent_of_heat_by_the_lowest_three_branches_in_100_nm_grains": 88, "lattice_thermal_diffusivity_mm2_per_s": 0.39, "isochoric_heat_capacity_MJ_per_m3_K": 1.62, "heat_carriers": {"median_free_path_nm": 14, "median_speed_km_per_s": 2.1, "median_lifetime_ps": 6.1, "percent_of_heat_capacity_that_carries_half_the_heat": 0.44}, "heat_carriers_along_the_best_direction": {"median_speed_km_per_s": 1.9, "median_lifetime_ps": 5.8, "percent_of_heat_capacity_that_carries_half_the_heat": 0.3}, "heat_carriers_along_the_worst_direction": {"median_speed_km_per_s": 1.2, "median_lifetime_ps": 8.3, "percent_of_heat_capacity_that_carries_half_the_heat": 0.14}, "frequency_below_which_heat_is_carried_cm-1": {"50%": 30, "90%": 58}, "percent_of_heat_by_frequency_cm-1": {"0 to 20": 23, "20 to 30": 26, "30 to 40": 25, "40 to 50": 13, "50 to 60": 3, "60 to 70": 2, "70 to 80": 2, "80 to 90": 1, "over 90": 5}, "percent_of_heat_by_branch": {"1": 29, "2": 31, "3": 30, "4": 2, "5": 1, "6": 1, "7 to 60": 7}, "modes_that_carry_the_most_heat": [{"branch": 3, "at": "q = (0, 1/7, 0)", "equivalent_wavevectors": 2, "frequency_cm-1": 24, "speed_km_per_s": 3.5, "lifetime_ps": 17, "percent_of_heat": 4.9}, {"branch": 2, "at": "q = (1/9, 0, 0)", "equivalent_wavevectors": 2, "frequency_cm-1": 14, "speed_km_per_s": 2.4, "lifetime_ps": 39, "percent_of_heat": 4.3}, {"branch": 3, "at": "q = (1/9, 1/7, 0)", "equivalent_wavevectors": 4, "frequency_cm-1": 34, "speed_km_per_s": 3.7, "lifetime_ps": 7.1, "percent_of_heat": 3.6}, {"branch": 3, "at": "q = (1/9, 0, 0)", "equivalent_wavevectors": 2, "frequency_cm-1": 22, "speed_km_per_s": 3.7, "lifetime_ps": 12, "percent_of_heat": 3.0}, {"branch": 2, "at": "q = (0, 1/7, 1/5)", "equivalent_wavevectors": 4, "frequency_cm-1": 20, "speed_km_per_s": 2.1, "lifetime_ps": 16, "percent_of_heat": 3.0}, {"branch": 1, "at": "q = (1/9, 0, 0)", "equivalent_wavevectors": 2, "frequency_cm-1": 11, "speed_km_per_s": 2.4, "lifetime_ps": 26, "percent_of_heat": 2.8}, {"branch": 1, "at": "q = (0, 1/7, 0)", "equivalent_wavevectors": 2, "frequency_cm-1": 14, "speed_km_per_s": 2.2, "lifetime_ps": 18, "percent_of_heat": 2.1}, {"branch": 1, "at": "q = (1/9, 1/7, 0)", "equivalent_wavevectors": 4, "frequency_cm-1": 18, "speed_km_per_s": 2.2, "lifetime_ps": 12, "percent_of_heat": 2.0}], "heat_capacity_weighted_anharmonic_linewidth_percent_of_frequency": 5.6, "cubic_forces_at_classical_thermal_displacements_percent_of_harmonic": 23, "four_phonon_percent_of_heat_carrying_phonons_scattering": 13, "tunnelling_percent_of_conductivity": 29}, "structure": {"cell": {"a": 6.544, "b": 7.438, "c": 10.055, "beta": 92.9}, "sites": [["K", "2a", 0.1908, 0, 0.5008], ["Sm", "2a", 0.2866, 0.2254, 0.9972], ["P", "2a", 0.1729, 0.714, 0.8298], ["P", "2a", 0.3002, 0.4917, 0.7098], ["S", "2a", 0.0953, 0.2999, 0.2512], ["S", "2a", 0.0974, 0.2919, 0.7318], ["S", "2a", 0.1344, 0.5992, 0.0124], ["S", "2a", 0.3322, 0.5789, 0.5268], ["S", "2a", 0.3986, 0.9059, 0.8344], ["S", "2a", 0.4445, 0.923, 0.1728]], "relaxed_in": "r²SCAN", "starting_structure": "a calculated one from the Open Quantum Materials Database"}, "ground_state": {"method": "r²SCAN", "program": "our DFT code", "energy_above_hull_meV_per_atom": 0, "magnetic_order_without_4f_moments": "none"}, "notes_on_the_results": {"notes": ["The conductivity would be 12% higher without four-phonon scattering, and unchanged in the relaxation-time approximation.", "Our own correction for the longest sound waves, which phono3py's mesh samples poorly, gives 13% of the conductivity.", "The grains' walls are taken to scatter every phonon. The conductivity in grains includes 0.18 W/(m K) of tunnelling, which was calculated again with the walls' scattering added to the modes' widths. The values by axis within one grain include tunnelling.", "Tunnelling isn't calculated again for the mean values without four-phonon scattering and with one isotope of each element, but is held at 0.18 W/(m K).", "By the fitted force constants, the lowest optical mode at Γ is 60 cm⁻¹, with 43% of its kinetic energy on K, 40% on S (20% on S4) and 14% on Sm; and the lowest mode of the waves that double the cell, at q = (0, 0, 1/2), is 19 cm⁻¹, moving the atoms mostly along a, with 43% of its kinetic energy on S, 41% on Sm and 14% on P. Under 40 cm⁻¹ the fit can be off by tens of cm⁻¹, and can hide a weak instability. A mode can be low because its atoms are heavy, so these shares needn't show which atom is held most loosely.", "At 600 K its phonons are strongly damped. Heat then also shifts their frequencies, which is left out, and can change the value by a third or more.", "A separate calculation of its harmonic spectrum, by frozen waves, found no imaginary mode at its own wavevectors."]}, "run_times": {"this_property": ["Drawing of randomly displaced supercells: 3 s on 4 vCPUs (Intel Xeon).", "Our DFT code, r²SCAN single point, 146 runs: from 7 s (60 atoms, 6 k-points) to 47 s (100 atoms, 4 k-points) on 16 vCPUs, summing to 42 min.", "Our DFT code, r²SCAN DFPT permittivity and Born charges with their ground state (20 atoms, 36 k-points, 144-point k-mesh for the field's response in a reduced basis): 3.2 min on 16 vCPUs (AMD EPYC).", "phono3py and FourPhonon, phonon Boltzmann transport with three-phonon scattering and randomly sampled four-phonon processes, after a fit of force constants to given forces (20 atoms, 315 three-phonon q-points): 13 min on 16 vCPUs (AMD EPYC).", "Together these used 16 vCPU-hours."]}}